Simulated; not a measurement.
{"formula": "Na2NbF6", "space_group": "P4_2/mnm", "property": "electric field gradients and quadrupole couplings", "method": {"name": "r²SCAN", "program": "dft", "known_error": "In our tests on 74 crystals, none a known magnet or with a U, 83 quadrupole couplings lay typically 10% from the measured ones, but small ones can be far off, and in four salts with nearly degenerate d orbitals Fe's Mössbauer splittings were mostly 1.6 to 3 times too large."}, "notes": ["The gradients are for atoms at rest. Vzz is the tensor's principal value of largest size. A coupling is the size of eQVzz/h, for the isotope's tabulated quadrupole moment Q (Stone, IAEA, INDC(NDS)-0833, 2021). A site's number counts its element's sites in the structure's order.", "The gradients are those of the magnetic state, whose order, uneven filling of the orbitals or slight distortion can give a site a gradient or an asymmetry that the structure's symmetry forbids. Where it makes a site's atoms differ, the largest is given. An NQR line leaves out the hyperfine field of that order, which would split it.", "The remaining notes are on the crystal's structure and ground state.", "r²SCAN can choose the wrong magnetic order, or give one to a crystal that really has none."], "caution": "Some of these results are doubtful; see the notes after them.", "structure": {"cell": {"a": 4.997, "c": 10.28}, "sites": [["Na", "4e", 0, 0, 0.3326], ["Nb", "2a", 0, 0, 0], ["F", "4f", 0.275, 0.275, 0], ["F", "8j", 0.3142, 0.3142, 0.3517]], "relaxed_in": "r²SCAN", "starting_structure": "a measured one from the Crystallography Open Database"}, "values": {"sites": {"Na": {"Vzz_1e21_V_per_m2": 0.78, "asymmetry": 0.98, "isotope": "23Na", "quadrupole_coupling_size_MHz": 1.97, "highest_NQR_line_MHz": 1.13}, "Nb": {"Vzz_1e21_V_per_m2": 12.0, "asymmetry": 0.45, "isotope": "93Nb", "quadrupole_coupling_size_MHz": 92.9, "highest_NQR_line_MHz": 15.2}, "F1": {"Vzz_1e21_V_per_m2": 3.62, "asymmetry": 0.22}, "F2": {"Vzz_1e21_V_per_m2": 5.46, "asymmetry": 0.62}}}, "ground_state": {"method": "r²SCAN", "program": "dft", "energy_above_hull_meV_per_atom": 8, "magnetic_order": "ferromagnetic", "kind_of_order_is_decided_in_this_method": false}, "notes_on_the_results": {"notes": ["Where the asymmetry is near 1, Vzz's sign and axis say little.", "The remaining notes are on the crystal's structure and ground state.", "The magnetic order is undecided, since the lowest states are too close to rank with confidence.", "Without a U, the gap in r²SCAN of a compound with moments on an open d shell can be several times too narrow."]}, "run_times": {"this_property": ["r²SCAN single point with electric field gradients (18 atoms, 144 k-points, spin-polarised): 31 s on 4 vCPUs (AMD EPYC)."]}}